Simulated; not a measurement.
{"formula": "CePt2Zn", "space_group": "P6_3/mmc", "property": "relaxed structure and formation energy", "method": {"name": "r²SCAN", "program": "our DFT code", "known_error": "On alloys and other crystals with few anions or none in our tests, it missed measured formation enthalpies by 0.05 eV per atom and volumes by 1.5% on average. Its competing phases and elements may have used any of our builds. Put on one zero, their energies agreed within 0.13 meV per atom in nine of ten, but about one magnetic run in fifty ended in another state."}, "notes": ["A learned potential took the relaxation's first steps, and DFT finished it. No distortion of lower symmetry was looked for, except any that an order of spins or orbitals brings, so the crystal may be unstable against one.", "The values with spin–orbit coupling rest on a further run, with no atom moved and the spins started along c. All the others leave it out. In our tests on six compounds, our DFT code and VASP differed by 0.01 eV per atom on average in the coupling's effect on the formation energy.", "The hull is built from a list of measured and predicted phases of these elements, in the same method. Most of those were relaxed by a learned potential and then loosely by DFT, which in a few left the potential's cell as it was.", "In our tests the cohesive energies of 22 transition metals missed by 0.4 eV per atom on average, and a compound carries its elements' errors in proportion.", "The states at the Fermi level are averaged over about 0.1 eV.", "The formation energy is relative to fcc Ce, fcc Pt and hcp Zn.", "r²SCAN leaves the 4f electron of trivalent Ce at the Fermi level, which can make an insulator a metal. A partly filled 4f shell has several states in r²SCAN, and a calculation can end in one that is up to 0.1 eV per atom above the lowest.", "r²SCAN can give a metal moments that are too large, or that the real one lacks, and can choose the wrong order.", "The moment on Ce is the spin alone, without the orbital moment, which opposes the spin and is usually larger."], "caution": "Some of these results are doubtful; see the notes after them.", "values": {"formation_energy_eV_per_atom": -0.971, "energy_above_hull_meV_per_atom": 17, "cohesive_energy_eV_per_atom": 5.17, "band_gap_eV": 0.0, "states_at_fermi_level_per_eV_per_atom": 1.19, "unenhanced_sommerfeld_coefficient_mJ_per_K2_per_mol_of_atoms": 2.8, "density_g_per_cm3": 12.66, "volume_Å3_per_atom": 19.53, "magnetic_order": "antiferromagnetic", "kind_of_order_is_decided_in_this_method": false, "net_moment_μB_per_formula_unit": 0.0, "formation_energy_with_spin_orbit_eV_per_atom": -0.938, "band_gap_with_spin_orbit_eV": 0.0, "states_at_fermi_level_with_spin_orbit_per_eV_per_atom": 1.22, "dimensions_of_bonding": 3, "is_polar": false, "nearest_neighbours_Å": {"Pt–Zn": 2.64, "Ce–Pt": 3.0}, "neighbours": {"Ce": "8 Pt (6 at 3.00 and 2 at 3.06 Å) and 6 Zn at 3.45 Å", "Pt": "3 Zn at 2.64 Å, 4 Pt (3 at 2.93 and 1 at 3.21 Å) and 4 Ce (3 at 3.00 and 1 at 3.06 Å)", "Zn": "6 Pt at 2.64 Å and 6 Ce at 3.45 Å [distorted icosahedron]"}, "lowest_mixture_of_other_formulas": [{"formula": "Ce6Pt13Zn4", "space_group": "Im-3m", "share_of_atoms": 0.639, "formation_energy_eV_per_atom": -1.045, "structure_is_by_analogy": true}, {"formula": "CePt2Zn2", "space_group": "I4/mmm", "share_of_atoms": 0.208, "formation_energy_eV_per_atom": -0.863, "structure_is_from": "OQMD"}, {"formula": "Ce3Pt4Zn4", "space_group": "Immm", "share_of_atoms": 0.153, "formation_energy_eV_per_atom": -0.926, "structure_is_by_analogy": true}], "energy_above_that_mixture_meV_per_atom": 17}, "structure": {"cell": {"a": 4.396, "c": 9.333}, "sites": [["Ce", "2c", "1/3", "2/3", 0.25], ["Pt", "4f", "1/3", "2/3", 0.5782], ["Zn", "2a", 0, 0, 0]], "relaxed_in": "r²SCAN", "before_relaxation": {"source": "a guess, made by putting other elements into another crystal's structure, and relaxing or resizing it with learned potentials", "space_group": "P6_3/mmc", "cell": {"a": 4.406, "c": 9.207}, "sites": [["Ce", "2c", "1/3", "2/3", 0.25], ["Pt", "4f", "1/3", "2/3", 0.5784], ["Zn", "2a", 0, 0, 0]]}}, "notes_on_the_results": {"notes": ["Learned potentials relaxed some other structures of this formula and put them higher, and DFT didn't calculate them, so one may still be lower. The nearest is in space group R-3m, and is estimated to lie about 10 meV per atom higher.", "The relaxed crystal is itself among the listed phases, one built by analogy with a form of GdPt₂In.", "The magnetic order is undecided, since the lowest states are too close to rank with confidence.", "A distortion to a lower symmetry shifts atoms by up to 0.01 Å, which is averaged out in the structure that is given."]}, "run_times": {"relaxation_and_ground_state": ["The learned potential PET-MAD, first guess at the structure, which DFT may not use (8 atoms): 13 s on 4 vCPUs (AMD EPYC).", "Our DFT code, r²SCAN single point, 7 runs (8 atoms, spin-polarised): from 31 s (405 k-points, light settings) to 2.3 min (726 k-points) on 4 vCPUs, summing to 8.3 min.", "Our DFT code, r²SCAN single point, 2 runs (16 atoms, 250 k-points, spin-polarised, light settings): 52 to 65 s each on 16 vCPUs (Intel Xeon).", "Our DFT code, r²SCAN relaxation (8 atoms, 324 k-points, spin-polarised, 5 steps): 60 s on 16 vCPUs (Intel Xeon).", "Our DFT code, r²SCAN single point (8 atoms, 405 k-points, light settings): 19 s on 4 vCPUs (Intel Xeon).", "Our DFT code, r²SCAN single point, 7 runs (spin-polarised): from 9 s (16 atoms, 243 k-points, light settings) to 92 s (16 atoms, 300 k-points, light settings) on 16 vCPUs (Intel Xeon), summing to 3.4 min.", "Our DFT code, r²SCAN relaxation, 3 runs (16 atoms, spin-polarised): from 22 s (162 k-points, 5 steps) to 72 s (363 k-points, 4 steps) on 16 vCPUs (Intel Xeon), summing to 2.7 min.", "Our DFT code, r²SCAN single point with band energies (8 atoms, 726 k-points, bands at 191 k-points, spin-polarised): 28 s on 16 vCPUs (Intel Xeon).", "Our DFT code, r²SCAN single point with density of states (8 atoms, 196 k-points, 1,568-point k-mesh for the density of states, spin-polarised): 15 s on 16 vCPUs (Intel Xeon).", "Our DFT code, r²SCAN+SOC single point with density of states (8 atoms, 196 k-points, 1,568-point k-mesh for the density of states): 22 s on 16 vCPUs (AMD EPYC).", "Together these used 3.3 vCPU-hours."]}}